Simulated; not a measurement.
{"formula": "Pu(PO4)F", "space_group": "Pnma", "property": "magnetic ordering temperature, exchange couplings and magnons", "method": {"name": "r²SCAN+U (U = 1 eV on Pu) fit to collinear orders' energies, with a classical Monte Carlo", "program": "The DFT code and UppASD 6.0.2", "known_error": "Our tests had too few crystals with such spins to give its error."}, "notes": ["These values belong to the calculated collinear order, which may well not be the real one, and another order would have others.", "The couplings are from the energies of collinear orders, with the relaxed crystal held. 15 runs were made, in cells of up to 56 atoms. The k-meshes have 12 to 24 points.", "The Curie–Weiss temperature is much rougher than an ordering temperature, and can have the wrong sign where couplings compete.", "With the same couplings, quantum spins S would have mean-field and Curie–Weiss temperatures (S + 1)/S times as large as these classical ones.", "With a U the couplings and magnons may still be too strong. Classical spins order too low, which can hide that in the temperature.", "The remaining notes are on the crystal's structure and ground state.", "r²SCAN+U can choose the wrong magnetic order, or give one to a crystal that really has none."], "caution": "Some of these results are doubtful; see the notes after them.", "structure": {"cell": {"a": 8.631, "b": 6.982, "c": 6.274}, "sites": [["Pu", "4c", 0.0491, 0.25, 0.1498], ["P", "4c", 0.3919, 0.25, 0.8147], ["O", "4c", 0.001, 0.25, 0.4939], ["O", "4c", 0.2239, 0.25, 0.881], ["O", "8d", 0.0701, 0.5774, 0.1667], ["F", "4c", 0.285, 0.25, 0.309]], "relaxed_in": "r²SCAN+U (U = 1 eV on Pu)", "starting_structure": "a guess, made by putting other elements into another crystal's structure, and relaxing or resizing it with learned potentials"}, "values": {"curie_temperature_K": null}, "ground_state": {"method": "r²SCAN+U", "program": "dft", "energy_above_hull_meV_per_atom": 0, "magnetic_order": "ferromagnetic", "kind_of_order_is_decided_in_this_method": false}, "notes_on_the_results": {"notes": ["Because of the f moments of Pu, none of the figures below is given as a value.", "They are fitted to E = −Σ J e·e over pairs of unit vectors, so a positive J favours parallel spins. There are 7 couplings, out to 7.0 Å, which take in those of longer bonds. The fit has no separate term for one bond within that reach, at 6.98 Å, so its coupling is either missing or taken in by others. The fit misses the energies by 0.01 meV per spin, where those energies span 2.2 meV per spin. The spins are Pu 4.0 μB, by the orders' net moments. Spin–orbit coupling is left out, and the functional describes the f moments of Pu badly, so what follows may be far from the truth.", "The chief couplings in meV, each with the first atom's number of such neighbours: Pu–Pu −0.16 (2 at 4.05 Å), +0.73 (2 at 4.49 Å), +0.02 (2 at 5.68 Å), +0.09 (4 at 5.84 Å), +0.17 (2 at 6.27 Å), +0.16 (2 at 6.62 Å), +0.01 (4 at 6.98 Å).", "All of one atom's couplings add up to: Pu +2.26 meV.", "In the model this order is stable against every small turn, so no spiral, canting or other order lies lower.", "In a classical Monte Carlo (UppASD) it orders at 5.2 K, against 8.7 K in mean field. In one direction its order has next to no stiffness, since its layers or chains are hardly coupled or since couplings cancel, and a lone layer or chain of such spins never quite orders. So the Monte Carlo's figure is only an estimate: the temperature at which the order spreads across the finite sample that was simulated, or across one of its layers. Whether and where the real crystal orders would depend on its anisotropy and on quantum fluctuations, which are left out. The Curie–Weiss temperature is +8.7 K for these classical spins.", "Magnons, by UppASD's linear spin-wave theory without anisotropy: their band is 2.2 meV wide, and the stiffness D of ħω = Dq² is 2.5 meV Å², the geometric mean of three principal values that run from 0.36 to 6.8. That is an exchange stiffness A of 0.04 pJ/m.", "The remaining notes are on the crystal's structure and ground state.", "The ground state's moments on plutonium are the spins alone, without the orbital moments that spin–orbit coupling brings. The real moments on plutonium, and their order, may be quite different, or they may vanish.", "The magnetic order is undecided, since the lowest states are too close to rank with confidence.", "The gap depends on the order: in r²SCAN+U and on the same k-points, another state, with opposed spins and no net moment, has a gap that is 0.14 eV wider."]}, "run_times": {"this_property": ["r²SCAN+U single point, 12 runs (spin-polarised): from 31 s (28 atoms, 24 k-points) to 90 s (56 atoms, 12 k-points) on 16 vCPUs (Intel Xeon), summing to 13 min.", "r²SCAN+U single point, 3 runs (28 atoms, 24 k-points, spin-polarised): 79 s to 2.4 min each on 4 vCPUs (Intel Xeon), summing to 5.7 min.", "UppASD, classical Heisenberg Monte Carlo temperature scan with the model's ground state and spin waves (4 spins and 36 couplings per cell, supercells of some thousands of spins): 24 s on 16 vCPUs (AMD EPYC).", "Together these used 4.0 vCPU-hours."]}}